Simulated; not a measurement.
{"formula": "ZrB2", "space_group": "P6/mmm", "property": "phonon spectrum", "method": {"name": "harmonic phonons by finite displacements in r²SCAN", "program": "The DFT code for the forces and phonopy 4.13 for the interpolation, with our own scripts for the force constants and sums", "known_error": "In our tests on crystals that r²SCAN makes metals without moments, the entropy at 298 K was typically 2% from the measured one and at worst 13% too low (13 crystals), the highest optical frequency at Γ, without any longitudinal shift, typically 4% and at worst 14% (14), and the zone's boundary wasn't tested."}, "notes": ["The force constants are from frozen waves at 12 distinct wavevectors, on a superlattice that is at least 12 Å across.", "The electrons are smeared by 0.15 eV, which weakens any anomaly that comes from the Fermi surface.", "The sums over the modes are given whether or not the crystal survives to each temperature, and leave out anharmonicity, thermal expansion and the electrons' part.", "The k-points can move a metal's low modes far: in our tests a denser mesh raised one by half in one metal, and made a large imaginary one real in another.", "An instability that the Fermi surface causes between the calculated wavevectors could be missed, as could a weak one to a uniform strain.", "The Debye temperature is that of a Debye spectrum with the same mean frequency, and can lie far from the usual one, which rests on the sound waves.", "The dispersion's lines are in the reciprocal axes of the conventional cell, and run from Γ up to the wave that doubles the primitive cell. A point with * is interpolated, which is least sure for the lowest branches, and can make a real mode imaginary."], "values": {"has_imaginary_modes": false, "highest_frequency_cm-1": 789, "optical_frequencies_at_gamma_cm-1": [454, 454, 470, 552, 776, 776], "frequencies_at_zone_boundary_cm-1": {"A": [210, 210, 235, 408, 408, 496, 629, 782, 782], "L": [222, 253, 266, 520, 549, 604, 666, 715, 729], "M": [229, 232, 293, 522, 532, 540, 690, 698, 739]}, "dispersion_cm-1": {"(ζ, 0, 0)": {"ζ = 0": [0, 0, 0, 454, 454, 470, 552, 776, 776], "ζ = 1/8*": [95, 95, 135, 460, 473, 478, 558, 763, 783], "ζ = 1/4": [170, 171, 226, 481, 499, 541, 561, 733, 789], "ζ = 3/8*": [215, 217, 276, 509, 521, 551, 634, 702, 773], "ζ = 1/2": [229, 232, 293, 522, 532, 540, 690, 698, 739]}, "(ζ, ζ, 0)": {"ζ = 0": [0, 0, 0, 454, 454, 470, 552, 776, 776], "ζ = 1/6*": [187, 189, 245, 503, 507, 557, 560, 732, 779], "ζ = 1/4": [233, 233, 279, 530, 547, 572, 627, 727, 730], "ζ = 1/3*": [246, 266, 266, 539, 539, 645, 651, 651, 737], "ζ = 1/2": [229, 232, 293, 522, 532, 540, 690, 698, 739]}, "(0, 0, ζ)": {"ζ = 0": [0, 0, 0, 454, 454, 470, 552, 776, 776], "ζ = 1/8*": [76, 76, 101, 449, 449, 476, 572, 778, 778], "ζ = 1/4": [143, 143, 178, 434, 434, 488, 606, 782, 782], "ζ = 3/8*": [191, 191, 222, 416, 416, 495, 626, 783, 783], "ζ = 1/2": [210, 210, 235, 408, 408, 496, 629, 782, 782]}}, "density_of_states": {"bin_width_cm-1": 40, "percent_of_modes": [0, 0, 1, 1, 4, 16, 10, 1, 0, 0, 1, 3, 8, 15, 9, 6, 4, 5, 11, 6]}, "mean_frequency_cm-1": 485, "mean_frequency_by_element_cm-1": {"Zr": 236, "B": 610}, "debye_temperature_of_the_mean_frequency_K": 931, "widest_gap_cm-1": 115, "branch_groups": [{"branches": 3, "range_cm-1": [0, 293], "kinetic_energy_percent": {"Zr": 97}}, {"branches": 6, "range_cm-1": [408, 789], "kinetic_energy_percent": {"B": 98}}], "zero_point_energy_meV_per_atom": 90.3, "vibrational_free_energy_meV_per_atom": {"50 K": 90, "100 K": 90, "200 K": 86, "298 K": 76, "600 K": 16, "1000 K": -116}, "vibrational_entropy_J_per_K_mol_atoms": {"50 K": 0.2, "100 K": 1.6, "200 K": 6.6, "298 K": 12.0, "600 K": 25.5, "1000 K": 37.3}, "isochoric_heat_capacity_J_per_K_mol_atoms": {"50 K": 0.7, "100 K": 4.0, "200 K": 10.9, "298 K": 16.0, "600 K": 22.0, "1000 K": 23.8}, "isochoric_specific_heat_at_298_K_J_per_g_K": 0.424, "mean_on_site_force_constant_N_per_m": {"Zr": 319, "B": 245}, "rms_displacement_along_one_axis_at_298_K_Å": {"Zr": 0.044, "B": 0.058}, "rms_displacement_along_one_axis_at_0_K_Å": {"Zr": 0.029, "B": 0.052}, "rms_displacement_by_axis_at_298_K_Å": {"Zr": {"c": 0.045, "perpendicular to c": 0.043}, "B": {"c": 0.062, "perpendicular to c": 0.056}}}, "measured": ["Measured: Debye temperature 585 K (calorimetric, low temperature, acoustic modes only convention, low-temperature heat capacity).", "Measured: Debye temperature 585 K.", "Measured: heat capacity 48.24 J/(mol K) (298.15 K, adiabatic calorimetry).", "Measured: heat capacity 48.2 J/(mol K), or 16.1 J/(K·mol of atoms) (C32, 298 K).", "Measured: heat capacity 12 cal/(mol K), or 16.74 J/(K·mol of atoms) (293 K).", "Measured: standard entropy 35.94 J/(mol K) (single crystal, 298.15 K, adiabatic calorimetry).", "Measured: standard entropy 35.9 J/(mol K) (298 K)."], "structure": {"cell": {"a": 3.168, "c": 3.551}, "sites": [["Zr", "1a", 0, 0, 0], ["B", "2d", "1/3", "2/3", 0.5]], "relaxed_in": "r²SCAN", "starting_structure": "a measured one from the Crystallography Open Database"}, "ground_state": {"method": "r²SCAN", "program": "dft", "energy_above_hull_meV_per_atom": 0, "magnetic_order": "none"}, "notes_on_the_results": {"notes": ["The zone's boundary is listed only where a wave doubles the cell. The softest mode there has 100% of its kinetic energy on Zr, and moves the atoms mostly perpendicular to c. Zr moves furthest."]}, "run_times": {"this_property": ["r²SCAN single point (3 atoms, 6,400 k-points): 4 s on 4 vCPUs (AMD EPYC).", "r²SCAN single point, 26 runs: from 12 s (3 atoms, 6,400 k-points) to 56 s (12 atoms, 1,600 k-points) on 16 vCPUs, summing to 13 min.", "phonopy, phonon spectrum and thermal properties from given force constants (3 atoms): 1 s on 4 vCPUs (AMD EPYC).", "phonopy, phonon density of states from given force constants (3 atoms): 1 s on 4 vCPUs (AMD EPYC).", "phonopy, phonon dispersion from given force constants (3 atoms): 1 s on 4 vCPUs (AMD EPYC).", "Together these used 3.3 vCPU-hours."]}}